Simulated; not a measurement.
{"formula": "K4AgPu3Se8", "space_group": "R-3m", "property": "orbital make-up of the electronic states", "method": {"name": "r²SCAN+rVV10, with Löwdin's projections of the states", "program": "our DFT code", "known_error": "In our tests on 61 crystals, our DFT code and VASP agreed within 0.05 eV on a centre and 1 point on a share nine times in ten, but another choice of orbitals often changes a share by 10 to 60% of itself, and typically moves a centre by 0.1 eV, or by 0.3 for an early metal's d and 0.7 for a metal's p."}, "notes": ["Our DFT code projects the states on free atoms' orbitals, made orthogonal by Löwdin's method, and our own script averages over energy, so counts and shares are approximate.", "A shell's centre is the mean energy of the middle 80% of its filled states, over all its element's atoms, and its marks are the means around their 10% and 90% points. Its count includes its share of the bonds, so a formally empty shell has one too.", "Energies are from the Fermi level, and states are counted down to −12 eV, or −17 for K 3p, Pu 6d and Se 4p. A shell may have gaps between its marks, so its centre is a mean and needn't be a level. Weight in a distant band can pull a mark far out, and the centre too.", "In reality the 5f states of Pu are much changed by spin–orbit coupling and by correlation, which are left out, so their figures are only a rough guide.", "Densities of states are of both spins, and are converged to about 5%, except beside narrow peaks and in dips. Those at the Fermi level are averaged over about 0.1 eV, so beside a steep edge they take in its tail.", "The empty d shell of K isn't projected on, though those of Ca, Sr and Ba are. So the other atoms' figures take in part of that weight, and can read up to about a fifth higher than they would beside one of those three.", "The rest of the states lies in shells that aren't named, such as most elements' outer s, or in no orbital, as between the atoms. Most metals' empty p shells aren't projected on, so their neighbours' counts and shares take in part of that weight.", "The d shell of Pu is wide enough to take in part of the neighbours' states, so its weight in the filled states and at the Fermi level can be too high.", "These states are calculated without spin–orbit coupling, which would split Se 4p.", "The remaining notes are on the crystal's structure and ground state.", "A partly filled 5f shell has several states in r²SCAN, and a calculation can end in one that is up to 0.1 eV per atom above the lowest, with another gap and another ranking of the magnetic orders.", "r²SCAN puts the filled 5f levels of plutonium too high and the empty ones too low, which can close a gap, and then makes its magnetic order unreliable.", "r²SCAN+rVV10 can give a metal moments that are too large, or that the real one lacks, and can choose the wrong order."], "caution": "The crystal's structure or ground state is in some doubt; see the notes after the results.", "values": {"filled_shells": {"K 3p": {"electrons_per_atom": 6.0, "centre_eV": -13.83, "lower_mark_eV": -14.0, "upper_mark_eV": -13.4}, "Ag 4d": {"electrons_per_atom": 9.9, "centre_eV": -3.11, "lower_mark_eV": -3.7, "upper_mark_eV": -1.4}, "Pu 6d": {"electrons_per_atom": 2.2, "centre_eV": null, "lower_mark_eV": null, "upper_mark_eV": -1.7}, "Pu 5f": {"electrons_per_atom": 5.1, "centre_eV": -1.43, "lower_mark_eV": -2.3, "upper_mark_eV": -0.4}, "Se 4p": {"electrons_per_atom": 4.7, "centre_eV": -2.22, "lower_mark_eV": -3.5, "upper_mark_eV": -0.9}}, "states_at_the_fermi_level_per_eV_per_atom": 0.67, "mean_states_per_eV_per_atom_in_ranges_from_the_fermi_level": {"−1.5 to 0 eV": 0.87, "−0.3 to 0 eV": 0.66, "0 to 0.3 eV": 0.42, "0 to 1.5 eV": 0.33}, "shares_at_the_fermi_level_percent": {"Pu 5f": 85, "Se 4p": 11, "Ag 4d": 2, "Pu 6d": 1, "the rest": 1}, "states_at_the_fermi_level_per_eV_per_atom_of_its_element": {"Ag 4d": 0.23, "Pu 6d": 0.038, "Pu 5f": 3.02, "Se 4p": 0.15}}, "structure": {"cell": {"a": 8.417, "c": 22.518}, "sites": [["K", "3a", 0, 0, 0], ["K", "9e", 0.5, 0, 0], ["Ag", "3b", 0, 0, 0.5], ["Pu", "9d", 0.5, 0, 0.5], ["Se", "6c", 0, 0, 0.2378], ["Se", "18h", 0.1638, 0.8362, 0.0986]], "relaxed_in": "r²SCAN+rVV10", "starting_structure": "a calculated one from the Alexandria database"}, "ground_state": {"method": "r²SCAN+rVV10", "program": "our DFT code", "energy_above_hull_meV_per_atom": 45, "magnetic_order": "ferromagnetic", "kind_of_order_is_decided_in_this_method": false}, "notes_on_the_results": {"notes": ["Part of Pu 6d lies far down, among the s bands, which pull its lower mark down to −12.3 eV, and can pull its centre too, which comes out at −4.29 eV, so neither is given as a value.", "Within 1.5 eV of the Fermi level the density of states, per eV and atom and averaged over about 0.1 eV, is highest (2.10) at −1.45 eV. It stays above half of that from −1.63 to −1.18 eV, which reaches beyond those 1.5 eV. Unaveraged, it is under 0.002, as in a gap or a very light band, from about +0.98 to +1.68 eV.", "The remaining notes are on the crystal's structure and ground state.", "The ground state's moments on plutonium are the spins alone, without the orbital moments that spin–orbit coupling brings. The real moments on plutonium, and their order, may be quite different, or they may vanish.", "The magnetic order is undecided, since the lowest states are too close to rank with confidence."]}, "run_times": {"this_property": ["Our DFT code, r²SCAN+rVV10 single point with density of states (16 atoms, 5×5×5 k-mesh, 10×10×10 k-mesh for the density of states, spin-polarised): 6.5 min on 16 vCPUs (Intel Xeon)."]}}